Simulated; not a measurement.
{"series": "infrared bands: dissociative adsorption, as the site changes (reaction: Si₂H₆(g) → Si₂H₅* + H*; crystal: Si; face: (001)-2×1; cover of the other sites: none; site's atoms: Si and Ge)", "what_changes": "the site", "about": "These values are gathered from the members' own records, and the series may have further members that aren't given here. A pair of members is compared in the methods that have both. The methods disagree on it if two put it in opposite orders, each by more than any stated margin, and it's otherwise too close to tell if one is within that margin. Signs are counted likewise. A percentage is null where the mean size is within the margin. Agreement between methods doesn't show that they're right.", "quantities": [{"quantity": "the harmonic wavenumber of the mean M–H stretch of MH₂, after the step, in cm⁻¹", "methods_and_checks": ["Plane-wave PAW DFT on slabs in VASP 6.6.1, with each method's force constants at its own minimum, for the atoms around the named group alone. In the quantity's name, M stands for an added group's central atom, A for one of the face's own atoms other than C, N, O or a chalcogen, and Hal for a halogen. A mean is over r²SCAN+rVV10's modes of that motion, by our code's assignment, whatever their phase or intensity, so neither it nor a highest mode need be where a member's band peaks. The other methods' modes are matched to those. Anharmonicity, which these values lack, lowers a stretch of H by about 4%, or more if it's hydrogen-bonded. Against 31 measured bands of groups on semiconductors, r²SCAN+rVV10's wavenumbers (with anharmonicity for stretches of H, and otherwise harmonic) are a median 0.6% off, or 12 cm⁻¹, with 12 too high. 30 are within 6%, and the worst is 7% off. Of 23 differences of 20 cm⁻¹ or more between like bands, 23 have the right sign, and their median error is 30%. That passed our marks, which were a median of 2.5%, nine in ten within 6%, four signs in five, and differences to 50%."], "members": [{"member": "at neighbouring atoms of two dimers in one row (bare Si and bare Ge)", "note": "Here it's the mean Si–H stretch of SiH₂ on Ge and Si.", "r²SCAN+rVV10": 2200.0, "rev-vdW-DF2": 2128.0}, {"member": "at the two atoms of one dimer (bare Si and bare Ge)", "note": "Here it mixes the Si–H stretch of SiH₂ on Si (50%) and the Si–H stretch of SiH₂ on Ge and Si (50%).", "r²SCAN+rVV10": 2199.0, "rev-vdW-DF2": 2127.0, "PBEsol": 2122.0}], "agreement": {"margin": 10.0, "all methods": {"on_each_member's_sign": {"agree": 2, "disagree": 0}, "on_each_pair's_order": {"agree": 0, "disagree": 0, "too_close_to_tell": 1}}, "rev-vdW-DF2 against r²SCAN+rVV10": {"on_each_member's_sign": {"agree": 2, "disagree": 0}, "on_each_pair's_order": {"agree": 0, "disagree": 0, "too_close_to_tell": 1}, "mean_difference": -72.0, "mean_absolute_difference_as_percent_of_the_mean_size": 3.3, "mean_absolute_difference_in_changes_between_members_as_percent_of_their_mean_size": null}}}, {"quantity": "the harmonic wavenumber of the mean A–H stretch of AH, after the step, in cm⁻¹", "methods_and_checks": ["Plane-wave PAW DFT on slabs in VASP 6.6.1, with each method's force constants at its own minimum, for the atoms around the named group alone. In the quantity's name, M stands for an added group's central atom, A for one of the face's own atoms other than C, N, O or a chalcogen, and Hal for a halogen. A mean is over r²SCAN+rVV10's modes of that motion, by our code's assignment, whatever their phase or intensity, so neither it nor a highest mode need be where a member's band peaks. The other methods' modes are matched to those. Anharmonicity, which these values lack, lowers a stretch of H by about 4%, or more if it's hydrogen-bonded. Against 31 measured bands of groups on semiconductors, r²SCAN+rVV10's wavenumbers (with anharmonicity for stretches of H, and otherwise harmonic) are a median 0.6% off, or 12 cm⁻¹, with 12 too high. 30 are within 6%, and the worst is 7% off. Of 23 differences of 20 cm⁻¹ or more between like bands, 23 have the right sign, and their median error is 30%. That passed our marks, which were a median of 2.5%, nine in ten within 6%, four signs in five, and differences to 50%."], "members": [{"member": "at neighbouring atoms of two dimers in one row (bare Si and bare Ge)", "note": "Here it's the mean Si–H stretch of SiH on three Si.", "r²SCAN+rVV10": 2147.0, "rev-vdW-DF2": 2063.0}, {"member": "at the two atoms of one dimer (bare Si and bare Ge)", "note": "Here it's the mean Si–H stretch of SiH on Ge and two Si.", "r²SCAN+rVV10": 2156.0, "rev-vdW-DF2": 2076.0, "PBEsol": 2089.0}], "agreement": {"margin": 10.0, "all methods": {"on_each_member's_sign": {"agree": 2, "disagree": 0}, "on_each_pair's_order": {"agree": 0, "disagree": 0, "too_close_to_tell": 1}}, "rev-vdW-DF2 against r²SCAN+rVV10": {"on_each_member's_sign": {"agree": 2, "disagree": 0}, "on_each_pair's_order": {"agree": 0, "disagree": 0, "too_close_to_tell": 1}, "mean_difference": -82.0, "mean_absolute_difference_as_percent_of_the_mean_size": 3.8, "mean_absolute_difference_in_changes_between_members_as_percent_of_their_mean_size": null}}}, {"quantity": "the harmonic wavenumber of the mean scissor of MH₂, after the step, in cm⁻¹", "methods_and_checks": ["Plane-wave PAW DFT on slabs in VASP 6.6.1, with each method's force constants at its own minimum, for the atoms around the named group alone. In the quantity's name, M stands for an added group's central atom, A for one of the face's own atoms other than C, N, O or a chalcogen, and Hal for a halogen. A mean is over r²SCAN+rVV10's modes of that motion, by our code's assignment, whatever their phase or intensity, so neither it nor a highest mode need be where a member's band peaks. The other methods' modes are matched to those. Anharmonicity, which these values lack, lowers a stretch of H by about 4%, or more if it's hydrogen-bonded. Against 31 measured bands of groups on semiconductors, r²SCAN+rVV10's wavenumbers (with anharmonicity for stretches of H, and otherwise harmonic) are a median 0.6% off, or 12 cm⁻¹, with 12 too high. 30 are within 6%, and the worst is 7% off. Of 23 differences of 20 cm⁻¹ or more between like bands, 23 have the right sign, and their median error is 30%. That passed our marks, which were a median of 2.5%, nine in ten within 6%, four signs in five, and differences to 50%."], "members": [{"member": "at neighbouring atoms of two dimers in one row (bare Si and bare Ge)", "note": "Here it's the mean scissor of SiH₂ on Ge and Si.", "r²SCAN+rVV10": 912.0, "rev-vdW-DF2": 881.0}, {"member": "at the two atoms of one dimer (bare Si and bare Ge)", "note": "Here it mixes the scissor of SiH₂ on Ge and Si (51%) and the scissor of SiH₂ on Si (49%).", "r²SCAN+rVV10": 904.0, "rev-vdW-DF2": 873.0, "PBEsol": 852.0}], "agreement": {"margin": 10.0, "all methods": {"on_each_member's_sign": {"agree": 2, "disagree": 0}, "on_each_pair's_order": {"agree": 0, "disagree": 0, "too_close_to_tell": 1}}, "rev-vdW-DF2 against r²SCAN+rVV10": {"on_each_member's_sign": {"agree": 2, "disagree": 0}, "on_each_pair's_order": {"agree": 0, "disagree": 0, "too_close_to_tell": 1}, "mean_difference": -31.0, "mean_absolute_difference_as_percent_of_the_mean_size": 3.4, "mean_absolute_difference_in_changes_between_members_as_percent_of_their_mean_size": null}}}]}